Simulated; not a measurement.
{"material": "amorphous Zr₀.₆Si₀.₄O₂ on 4H-SiC", "family": "amorphous insulators on GaN and silicon carbide", "design": {"channel": "4H-SiC", "host": "Zr", "guest": "Si", "share": 0.4, "nitrogen": 0}, "what": "one periodic stack of amorphous Zr₀.₆Si₀.₄O₂ and 4H-SiC(0001), with two interfaces", "formula": "Zr20C120H24O78Si133", "method": "Quenched from the melt with the learned potential PET-MAD, and partly relaxed in r²SCAN with the channel's inner planes held. The barriers use this stack's line-up, HSE06 edges for the channel, and dielectric-dependent PBE0 edges for the vibrating glass. The channel is two mirrored halves, whose backs are capped with hydrogen and face each other across a gap.", "check_against_measurements": {"summary": "Barriers for holes were compared with 18 photoemission values from three groups, mostly of simple oxides on GaN. A change of insulator within one group's values was 0.63 eV off, against 1.03 eV for predicting no change, but among the metal oxides alone it was hardly better than predicting no change. Barriers for electrons failed the same check (1.6 eV off, no better than no change), and oxynitrides, the interface's own dipole and the other properties are unchecked.", "properties": {"barrier for holes": {"bar": "missed, with an error in a change of 0.63 eV, where 0.5 was allowed and predicting no change gives 1.03", "least_change_taken_as_resolved": "0.65 eV"}}, "failed": {"barrier for electrons": "an error in a change of 1.63 eV, against a bar of 0.50 and 1.60 for predicting no change"}}, "known_limit": "Against 12 measured cases on GaN and SiC, ten of this method's conduction edges were within about 0.8 eV, as often high as low. MgO's was about 3 eV too low, and that of an oxide of Al and Ti 1.5 eV too high. So a change in the barrier for electrons between insulators was no better than predicting none.", "caveats": ["By our own rule, a cell is partly crystallised if its cations' strongest Bragg peak is over half a perfect crystal's. Glassy ones have 0.15 to 0.4 of it, and some lie between.", "The hybrid's gaps of these glasses can miss those of real films by about 2 eV either way. Silica's is 9.9 eV against a measured 8.9 (Afanas'ev and Stesmans, 2000), and MgO's barriers on GaN are 2.3 eV for holes and 0.1 for electrons, against a measured 1.2 and 2.8 (Supardan and colleagues, 2019)."], "quench_ps": 14.1, "partly_crystallised": false, "strongest_bragg_peak_of_the_cations": 0.276, "barriers_ev": {"electrons": 1.013, "holes": 2.573}, "r2scan_gap_at_one_k_point_ev": 1.941, "largest_force_left_ev_angstrom": 0.113, "structure_from_learned_potential": {"lattice_angstrom": [[9.228, 5.328, 0.0], [-9.228, 5.328, 0.0], [0.0, 0.0, 45.13]], "sites_fractional": [["Si", 0.0034, 0.5024, 0.6062], ["Si", 0.1629, 0.8313, 0.6055], ["Si", 0.9981, 0.9946, 0.6047], ["Si", 0.1662, 0.3342, 0.6089], ["Si", 0.3322, 0.6693, 0.6062], ["Si", 0.328, 0.1628, 0.609], ["Si", 0.5026, 0.5051, 0.6099], ["Si", 0.6691, 0.8441, 0.6084], ["Si", 0.4919, 0.9976, 0.6083], ["Si", 0.6682, 0.3337, 0.6079], ["Si", 0.8351, 0.6648, 0.6071], ["Si", 0.8334, 0.1678, 0.6076], ["C", 0.1665, 0.6669, 0.5919], ["C", 0.33, 0.0008, 0.5928], ["C", 0.1653, 0.1676, 0.5939], ["C", 0.3337, 0.5, 0.5946], ["C", 0.5002, 0.8353, 0.5937], ["C", 0.4984, 0.3338, 0.5959], ["C", 0.6686, 0.672, 0.5954], ["C", 0.8344, 0.003, 0.5927], ["C", 0.6641, 0.1645, 0.5944], ["C", 0.834, 0.4994, 0.5929], ["C", 0.9968, 0.8292, 0.5915], ["C", 0.0006, 0.3337, 0.5939], ["Si", 0.1665, 0.6667, 0.5508], ["Si", 0.3331, 0.0007, 0.5515], ["Si", 0.1669, 0.1674, 0.5518], ["Si", 0.3335, 0.4995, 0.5521], ["Si", 0.5003, 0.8339, 0.5517], ["Si", 0.4993, 0.3333, 0.5526], ["Si", 0.6667, 0.6678, 0.5524], ["Si", 0.833, 0.0005, 0.5512], ["Si", 0.666, 0.1661, 0.5521], ["Si", 0.8335, 0.5, 0.5514], ["Si", 0.9992, 0.8322, 0.5506], ["Si", 0.0001, 0.3331, 0.5517], ["C", 0.1667, 0.5, 0.5376], ["C", 0.3333, 0.8333, 0.5376], ["C", 0.1667, 1.0, 0.5376], ["C", 0.3333, 0.3333, 0.5376], ["C", 0.5, 0.6667, 0.5376], ["C", 0.5, 0.1667, 0.5376], ["C", 0.6667, 0.5, 0.5376], ["C", 0.8333, 0.8333, 0.5376], ["C", 0.6667, 1.0, 0.5376], ["C", 0.8333, 0.3333, 0.5376], ["C", 0.0, 0.6667, 0.5376], ["C", 0.0, 0.1667, 0.5376], ["Si", 0.1667, 0.5, 0.4956], ["Si", 0.3333, 0.8333, 0.4956], ["Si", 0.1667, 1.0, 0.4956], ["Si", 0.3333, 0.3333, 0.4956], ["Si", 0.5, 0.6667, 0.4956], ["Si", 0.5, 0.1667, 0.4956], ["Si", 0.6667, 0.5, 0.4956], ["Si", 0.8333, 0.8333, 0.4956], ["Si", 0.6667, 1.0, 0.4956], ["Si", 0.8333, 0.3333, 0.4956], ["Si", 0.0, 0.6667, 0.4956], ["Si", 0.0, 0.1667, 0.4956], ["C", 0.1667, 0.6667, 0.4817], ["C", 0.3333, 0.0, 0.4817], ["C", 0.1667, 0.1667, 0.4817], ["C", 0.3333, 0.5, 0.4817], ["C", 0.5, 0.8333, 0.4817], ["C", 0.5, 0.3333, 0.4817], ["C", 0.6667, 0.6667, 0.4817], ["C", 0.8333, 0.0, 0.4817], ["C", 0.6667, 0.1667, 0.4817], ["C", 0.8333, 0.5, 0.4817], ["C", 0.0, 0.8333, 0.4817], ["C", 0.0, 0.3333, 0.4817], ["Si", 0.1667, 0.6667, 0.4398], ["Si", 0.3333, 0.0, 0.4398], ["Si", 0.1667, 0.1667, 0.4398], ["Si", 0.3333, 0.5, 0.4398], ["Si", 0.5, 0.8333, 0.4398], ["Si", 0.5, 0.3333, 0.4398], ["Si", 0.6667, 0.6667, 0.4398], ["Si", 0.8333, 0.0, 0.4398], ["Si", 0.6667, 0.1667, 0.4398], ["Si", 0.8333, 0.5, 0.4398], ["Si", 0.0, 0.8333, 0.4398], ["Si", 0.0, 0.3333, 0.4398], ["C", 1.0, 0.5, 0.426], ["C", 0.1667, 0.8333, 0.426], ["C", 0.0, 0.0, 0.426], ["C", 0.1667, 0.3333, 0.426], ["C", 0.3333, 0.6667, 0.426], ["C", 0.3333, 0.1667, 0.426], ["C", 0.5, 0.5, 0.426], ["C", 0.6667, 0.8333, 0.426], ["C", 0.5, 1.0, 0.426], ["C", 0.6667, 0.3333, 0.426], ["C", 0.8333, 0.6667, 0.426], ["C", 0.8333, 0.1667, 0.426], ["Si", 1.0, 0.5, 0.3841], ["Si", 0.1667, 0.8333, 0.3841], ["Si", 0.0, 0.0, 0.3841], ["Si", 0.1667, 0.3333, 0.3841], ["Si", 0.3333, 0.6667, 0.3841], ["Si", 0.3333, 0.1667, 0.3841], ["Si", 0.5, 0.5, 0.3841], ["Si", 0.6667, 0.8333, 0.3841], ["Si", 0.5, 1.0, 0.3841], ["Si", 0.6667, 0.3333, 0.3841], ["Si", 0.8333, 0.6667, 0.3841], ["Si", 0.8333, 0.1667, 0.3841], ["C", 0.1667, 0.6667, 0.3701], ["C", 0.3333, 0.0, 0.3701], ["C", 0.1667, 0.1667, 0.3701], ["C", 0.3333, 0.5, 0.3701], ["C", 0.5, 0.8333, 0.3701], ["C", 0.5, 0.3333, 0.3701], ["C", 0.6667, 0.6667, 0.3701], ["C", 0.8333, 0.0, 0.3701], ["C", 0.6667, 0.1667, 0.3701], ["C", 0.8333, 0.5, 0.3701], ["C", 0.0, 0.8333, 0.3701], ["C", 0.0, 0.3333, 0.3701], ["H", 0.1667, 0.6667, 0.3464], ["H", 0.3333, 0.0, 0.3464], ["H", 0.1667, 0.1667, 0.3464], ["H", 0.3333, 0.5, 0.3464], ["H", 0.5, 0.8333, 0.3464], ["H", 0.5, 0.3333, 0.3464], ["H", 0.6667, 0.6667, 0.3464], ["H", 0.8333, 0.0, 0.3464], ["H", 0.6667, 0.1667, 0.3464], ["H", 0.8333, 0.5, 0.3464], ["H", 0.0, 0.8333, 0.3464], ["H", 0.0, 0.3333, 0.3464], ["Si", 0.9984, 0.5034, 0.0077], ["Si", 0.1709, 0.8418, 0.9979], ["Si", 0.995, 0.0013, 0.9994], ["Si", 0.1641, 0.3337, 0.998], ["Si", 0.3285, 0.6637, 0.998], ["Si", 0.325, 0.1671, 0.9989], ["Si", 0.501, 0.5004, 0.9986], ["Si", 0.664, 0.8342, 0.9992], ["Si", 0.5026, 0.0118, 0.0007], ["Si", 0.67, 0.3382, 0.0022], ["Si", 0.8348, 0.674, 0.0006], ["Si", 0.8235, 0.1668, 0.9994], ["C", 0.1664, 0.6711, 0.0132], ["C", 0.333, 0.0047, 0.014], ["C", 0.1612, 0.1687, 0.0137], ["C", 0.332, 0.4998, 0.0127], ["C", 0.4956, 0.8357, 0.0117], ["C", 0.4977, 0.3329, 0.0131], ["C", 0.6649, 0.668, 0.014], ["C", 0.8297, 0.0026, 0.0135], ["C", 0.6661, 0.1711, 0.0163], ["C", 0.8338, 0.5068, 0.0153], ["C", 0.0031, 0.8387, 0.0135], ["C", 0.997, 0.3343, 0.0128], ["Si", 0.1675, 0.6685, 0.0561], ["Si", 0.3332, 0.0013, 0.0555], ["Si", 0.1659, 0.1671, 0.0554], ["Si", 0.3337, 0.4998, 0.0549], ["Si", 0.4993, 0.8335, 0.0548], ["Si", 0.4988, 0.3326, 0.0553], ["Si", 0.666, 0.667, 0.0555], ["Si", 0.8325, 0.0002, 0.0554], ["Si", 0.6661, 0.1666, 0.0568], ["Si", 0.833, 0.5013, 0.0571], ["Si", 0.0011, 0.8352, 0.0554], ["Si", 0.9996, 0.3325, 0.056], ["C", 0.1667, 0.5, 0.0696], ["C", 0.3333, 0.8333, 0.0696], ["C", 0.1667, 1.0, 0.0696], ["C", 0.3333, 0.3333, 0.0696], ["C", 0.5, 0.6667, 0.0696], ["C", 0.5, 0.1667, 0.0696], ["C", 0.6667, 0.5, 0.0696], ["C", 0.8333, 0.8333, 0.0696], ["C", 0.6667, 1.0, 0.0696], ["C", 0.8333, 0.3333, 0.0696], ["C", 0.0, 0.6667, 0.0696], ["C", 0.0, 0.1667, 0.0696], ["Si", 0.1667, 0.5, 0.1116], ["Si", 0.3333, 0.8333, 0.1116], ["Si", 0.1667, 1.0, 0.1116], ["Si", 0.3333, 0.3333, 0.1116], ["Si", 0.5, 0.6667, 0.1116], ["Si", 0.5, 0.1667, 0.1116], ["Si", 0.6667, 0.5, 0.1116], ["Si", 0.8333, 0.8333, 0.1116], ["Si", 0.6667, 1.0, 0.1116], ["Si", 0.8333, 0.3333, 0.1116], ["Si", 0.0, 0.6667, 0.1116], ["Si", 0.0, 0.1667, 0.1116], ["C", 0.1667, 0.6667, 0.1256], ["C", 0.3333, 0.0, 0.1256], ["C", 0.1667, 0.1667, 0.1256], ["C", 0.3333, 0.5, 0.1256], ["C", 0.5, 0.8333, 0.1256], ["C", 0.5, 0.3333, 0.1256], ["C", 0.6667, 0.6667, 0.1256], ["C", 0.8333, 0.0, 0.1256], ["C", 0.6667, 0.1667, 0.1256], ["C", 0.8333, 0.5, 0.1256], ["C", 0.0, 0.8333, 0.1256], ["C", 0.0, 0.3333, 0.1256], ["Si", 0.1667, 0.6667, 0.1674], ["Si", 0.3333, 0.0, 0.1674], ["Si", 0.1667, 0.1667, 0.1674], ["Si", 0.3333, 0.5, 0.1674], ["Si", 0.5, 0.8333, 0.1674], ["Si", 0.5, 0.3333, 0.1674], ["Si", 0.6667, 0.6667, 0.1674], ["Si", 0.8333, 0.0, 0.1674], ["Si", 0.6667, 0.1667, 0.1674], ["Si", 0.8333, 0.5, 0.1674], ["Si", 0.0, 0.8333, 0.1674], ["Si", 0.0, 0.3333, 0.1674], ["C", 1.0, 0.5, 0.1812], ["C", 0.1667, 0.8333, 0.1812], ["C", 0.0, 0.0, 0.1812], ["C", 0.1667, 0.3333, 0.1812], ["C", 0.3333, 0.6667, 0.1812], ["C", 0.3333, 0.1667, 0.1812], ["C", 0.5, 0.5, 0.1812], ["C", 0.6667, 0.8333, 0.1812], ["C", 0.5, 1.0, 0.1812], ["C", 0.6667, 0.3333, 0.1812], ["C", 0.8333, 0.6667, 0.1812], ["C", 0.8333, 0.1667, 0.1812], ["Si", 1.0, 0.5, 0.2232], ["Si", 0.1667, 0.8333, 0.2232], ["Si", 0.0, 0.0, 0.2232], ["Si", 0.1667, 0.3333, 0.2232], ["Si", 0.3333, 0.6667, 0.2232], ["Si", 0.3333, 0.1667, 0.2232], ["Si", 0.5, 0.5, 0.2232], ["Si", 0.6667, 0.8333, 0.2232], ["Si", 0.5, 1.0, 0.2232], ["Si", 0.6667, 0.3333, 0.2232], ["Si", 0.8333, 0.6667, 0.2232], ["Si", 0.8333, 0.1667, 0.2232], ["C", 0.1667, 0.6667, 0.2371], ["C", 0.3333, 0.0, 0.2371], ["C", 0.1667, 0.1667, 0.2371], ["C", 0.3333, 0.5, 0.2371], ["C", 0.5, 0.8333, 0.2371], ["C", 0.5, 0.3333, 0.2371], ["C", 0.6667, 0.6667, 0.2371], ["C", 0.8333, 0.0, 0.2371], ["C", 0.6667, 0.1667, 0.2371], ["C", 0.8333, 0.5, 0.2371], ["C", 0.0, 0.8333, 0.2371], ["C", 0.0, 0.3333, 0.2371], ["H", 0.1667, 0.6667, 0.2609], ["H", 0.3333, 0.0, 0.2609], ["H", 0.1667, 0.1667, 0.2609], ["H", 0.3333, 0.5, 0.2609], ["H", 0.5, 0.8333, 0.2609], ["H", 0.5, 0.3333, 0.2609], ["H", 0.6667, 0.6667, 0.2609], ["H", 0.8333, 0.0, 0.2609], ["H", 0.6667, 0.1667, 0.2609], ["H", 0.8333, 0.5, 0.2609], ["H", 0.0, 0.8333, 0.2609], ["H", 0.0, 0.3333, 0.2609], ["Zr", 0.3498, 0.0518, 0.8364], ["Zr", 0.0873, 0.1502, 0.8068], ["O", 0.1213, 0.9561, 0.6905], ["O", 0.0321, 0.4127, 0.912], ["O", 0.6693, 0.8291, 0.9635], ["O", 0.8546, 0.5584, 0.8186], ["O", 0.099, 0.3557, 0.7977], ["O", 0.3205, 0.6693, 0.6419], ["O", 0.982, 0.9937, 0.963], ["O", 0.3925, 0.5654, 0.692], ["O", 0.9521, 0.1454, 0.903], ["Si", 0.8991, 0.2659, 0.9001], ["O", 0.4513, 0.7583, 0.8491], ["Zr", 0.0555, 0.6356, 0.7292], ["O", 0.9881, 0.6303, 0.8766], ["O", 0.4288, 0.2804, 0.7472], ["Zr", 0.8742, 0.9536, 0.8733], ["O", 0.16, 0.9911, 0.8071], ["O", 0.4284, 0.0745, 0.7936], ["O", 0.1667, 0.1477, 0.7609], ["O", 0.15, 0.3246, 0.962], ["O", 0.8899, 0.0529, 0.7904], ["Zr", 0.7857, 0.5787, 0.8704], ["O", 0.6882, 0.7959, 0.8041], ["O", 0.7194, 0.3132, 0.7027], ["O", 0.1295, 0.5629, 0.7658], ["O", 0.2258, 0.2608, 0.7069], ["Si", 0.2821, 0.2862, 0.7405], ["O", 0.9034, 0.0222, 0.685], ["O", 0.718, 0.5959, 0.9112], ["Si", 0.7697, 0.0242, 0.6672], ["O", 0.298, 0.6375, 0.9628], ["O", 0.5596, 0.1337, 0.8488], ["O", 0.3336, 0.4728, 0.8495], ["O", 0.698, 0.8672, 0.9], ["O", 0.1649, 0.3324, 0.6463], ["O", 0.6011, 0.9653, 0.7847], ["O", 0.2449, 0.6676, 0.8954], ["O", 0.4523, 0.9428, 0.9097], ["Zr", 0.2114, 0.5455, 0.6751], ["Si", 0.4365, 0.4009, 0.8457], ["O", 0.8453, 0.656, 0.6439], ["O", 0.3498, 0.6045, 0.7991], ["Zr", 0.8506, 0.4686, 0.6715], ["O", 0.1523, 0.824, 0.641], ["Si", 0.7271, 0.9599, 0.8031], ["O", 0.9032, 0.6411, 0.7003], ["O", 0.6845, 0.8837, 0.6445], ["O", 0.0186, 0.4663, 0.6993], ["O", 0.4486, 0.6082, 0.9129], ["Si", 0.6116, 0.1395, 0.7078], ["Zr", 0.1193, 0.1333, 0.9293], ["O", 0.7297, 0.0202, 0.8377], ["Zr", 0.139, 0.1428, 0.6711], ["Zr", 0.5007, 0.4133, 0.9216], ["O", 0.5287, 0.2356, 0.9284], ["Si", 0.5056, 0.0216, 0.7685], ["O", 0.9614, 0.9106, 0.9078], ["O", 0.5525, 0.4829, 0.8194], ["O", 0.4478, 0.0859, 0.6991], ["O", 0.6776, 0.5792, 0.7595], ["Zr", 0.7237, 0.6352, 0.8004], ["O", 0.3287, 0.2323, 0.8369], ["O", 0.0148, 0.5036, 0.6429], ["Si", 0.6678, 0.2085, 0.9469], ["O", 0.6137, 0.1478, 0.745], ["O", 0.9943, 0.9741, 0.6404], ["O", 0.2836, 0.3373, 0.9148], ["O", 0.8351, 0.1637, 0.6445], ["O", 0.5063, 0.4896, 0.9628], ["O", 0.3014, 0.1436, 0.6456], ["O", 0.2952, 0.1536, 0.9632], ["O", 0.4641, 0.9844, 0.6437], ["O", 0.5418, 0.419, 0.8736], ["Si", 0.3285, 0.6105, 0.8347], ["O", 0.2883, 0.4327, 0.7529], ["O", 0.5741, 0.4596, 0.699], ["O", 0.2004, 0.8568, 0.9626], ["O", 0.5236, 0.0587, 0.9648], ["O", 0.6734, 0.0436, 0.6928], ["Zr", 0.4839, 0.7919, 0.8933], ["O", 0.7084, 0.3532, 0.9672], ["Zr", 0.6382, 0.4103, 0.7355], ["Zr", 0.8985, 0.8124, 0.6764], ["O", 0.7461, 0.2242, 0.9153], ["O", 0.1669, 0.5961, 0.8397], ["O", 0.238, 0.8618, 0.8572], ["O", 0.7944, 0.1702, 0.9645], ["O", 0.2248, 0.7335, 0.6971], ["Zr", 0.2372, 0.5025, 0.9275], ["O", 0.5136, 0.5221, 0.6459], ["O", 0.6906, 0.3466, 0.6435], ["O", 0.8564, 0.4686, 0.7567], ["O", 0.8407, 0.6807, 0.9652], ["O", 0.0582, 0.7976, 0.7532], ["Zr", 0.9304, 0.4504, 0.7952], ["O", 0.8511, 0.2716, 0.8652], ["O", 0.358, 0.9099, 0.7517], ["O", 0.7808, 0.2603, 0.8102], ["O", 0.8076, 0.7514, 0.8527], ["Si", 0.2225, 0.4898, 0.7778], ["Zr", 0.3455, 0.0141, 0.9331], ["Zr", 0.2978, 0.9279, 0.6732], ["O", 0.6908, 0.7253, 0.687], ["Si", 0.7243, 0.174, 0.8415], ["O", 0.2358, 0.0691, 0.9067], ["Zr", 0.2193, 0.9816, 0.7656], ["Si", 0.5414, 0.5726, 0.681], ["O", 0.0256, 0.0991, 0.8467], ["Zr", 0.7928, 0.791, 0.9357], ["Si", 0.1566, 0.6923, 0.8684]]}, "structure_after_r2scan": {"lattice_angstrom": [[9.228, 5.328, 0.0], [-9.228, 5.328, 0.0], [0.0, 0.0, 45.13]], "sites_fractional": [["Si", 0.0038, 0.5004, 0.6059], ["Si", 0.164, 0.8302, 0.6055], ["Si", 0.9992, 0.9929, 0.6048], ["Si", 0.1671, 0.3322, 0.6086], ["Si", 0.3332, 0.6676, 0.6062], ["Si", 0.3298, 0.1623, 0.6085], ["Si", 0.504, 0.5041, 0.6091], ["Si", 0.6703, 0.8415, 0.6078], ["Si", 0.4934, 0.9961, 0.6081], ["Si", 0.6689, 0.3319, 0.6076], ["Si", 0.8358, 0.6632, 0.6069], ["Si", 0.8343, 0.1654, 0.6074], ["C", 0.1674, 0.6658, 0.592], ["C", 0.3312, 0.9996, 0.5929], ["C", 0.1661, 0.1661, 0.5939], ["C", 0.3345, 0.4988, 0.5944], ["C", 0.5011, 0.8337, 0.5936], ["C", 0.4997, 0.333, 0.5956], ["C", 0.6697, 0.6705, 0.595], ["C", 0.8357, 0.0014, 0.5926], ["C", 0.6651, 0.1631, 0.5943], ["C", 0.8346, 0.4979, 0.5929], ["C", 0.998, 0.828, 0.5916], ["C", 0.0011, 0.3319, 0.5938], ["Si", 0.1666, 0.6665, 0.5509], ["Si", 0.3331, 0.0003, 0.5515], ["Si", 0.1668, 0.167, 0.5517], ["Si", 0.3334, 0.4993, 0.552], ["Si", 0.5003, 0.8335, 0.5517], ["Si", 0.4995, 0.3329, 0.5525], ["Si", 0.6673, 0.6677, 0.5521], ["Si", 0.8334, 0.0002, 0.5512], ["Si", 0.6661, 0.1656, 0.552], ["Si", 0.8337, 0.4998, 0.5513], ["Si", 0.9993, 0.8318, 0.5507], ["Si", 0.0002, 0.3327, 0.5517], ["C", 0.1667, 0.5, 0.5376], ["C", 0.3333, 0.8333, 0.5376], ["C", 0.1667, 1.0, 0.5376], ["C", 0.3333, 0.3333, 0.5376], ["C", 0.5, 0.6667, 0.5376], ["C", 0.5, 0.1667, 0.5376], ["C", 0.6667, 0.5, 0.5376], ["C", 0.8333, 0.8333, 0.5376], ["C", 0.6667, 1.0, 0.5376], ["C", 0.8333, 0.3333, 0.5376], ["C", 0.0, 0.6667, 0.5376], ["C", 0.0, 0.1667, 0.5376], ["Si", 0.1667, 0.5, 0.4956], ["Si", 0.3333, 0.8333, 0.4956], ["Si", 0.1667, 1.0, 0.4956], ["Si", 0.3333, 0.3333, 0.4956], ["Si", 0.5, 0.6667, 0.4956], ["Si", 0.5, 0.1667, 0.4956], ["Si", 0.6667, 0.5, 0.4956], ["Si", 0.8333, 0.8333, 0.4956], ["Si", 0.6667, 1.0, 0.4956], ["Si", 0.8333, 0.3333, 0.4956], ["Si", 0.0, 0.6667, 0.4956], ["Si", 0.0, 0.1667, 0.4956], ["C", 0.1667, 0.6667, 0.4817], ["C", 0.3333, 0.0, 0.4817], ["C", 0.1667, 0.1667, 0.4817], ["C", 0.3333, 0.5, 0.4817], ["C", 0.5, 0.8333, 0.4817], ["C", 0.5, 0.3333, 0.4817], ["C", 0.6667, 0.6667, 0.4817], ["C", 0.8333, 0.0, 0.4817], ["C", 0.6667, 0.1667, 0.4817], ["C", 0.8333, 0.5, 0.4817], ["C", 0.0, 0.8333, 0.4817], ["C", 0.0, 0.3333, 0.4817], ["Si", 0.1667, 0.6667, 0.4398], ["Si", 0.3333, 0.0, 0.4398], ["Si", 0.1667, 0.1667, 0.4398], ["Si", 0.3333, 0.5, 0.4398], ["Si", 0.5, 0.8333, 0.4398], ["Si", 0.5, 0.3333, 0.4398], ["Si", 0.6667, 0.6667, 0.4398], ["Si", 0.8333, 0.0, 0.4398], ["Si", 0.6667, 0.1667, 0.4398], ["Si", 0.8333, 0.5, 0.4398], ["Si", 0.0, 0.8333, 0.4398], ["Si", 0.0, 0.3333, 0.4398], ["C", 1.0, 0.5, 0.426], ["C", 0.1667, 0.8333, 0.426], ["C", 0.0, 0.0, 0.426], ["C", 0.1667, 0.3333, 0.426], ["C", 0.3333, 0.6667, 0.426], ["C", 0.3333, 0.1667, 0.426], ["C", 0.5, 0.5, 0.426], ["C", 0.6667, 0.8333, 0.426], ["C", 0.5, 1.0, 0.426], ["C", 0.6667, 0.3333, 0.426], ["C", 0.8333, 0.6667, 0.426], ["C", 0.8333, 0.1667, 0.426], ["Si", 1.0, 0.5, 0.3841], ["Si", 0.1667, 0.8333, 0.3841], ["Si", 0.0, 0.0, 0.3841], ["Si", 0.1667, 0.3333, 0.3841], ["Si", 0.3333, 0.6667, 0.3841], ["Si", 0.3333, 0.1667, 0.3841], ["Si", 0.5, 0.5, 0.3841], ["Si", 0.6667, 0.8333, 0.3841], ["Si", 0.5, 1.0, 0.3841], ["Si", 0.6667, 0.3333, 0.3841], ["Si", 0.8333, 0.6667, 0.3841], ["Si", 0.8333, 0.1667, 0.3841], ["C", 0.1667, 0.6667, 0.3701], ["C", 0.3333, 0.0, 0.3701], ["C", 0.1667, 0.1667, 0.3701], ["C", 0.3333, 0.5, 0.3701], ["C", 0.5, 0.8333, 0.3701], ["C", 0.5, 0.3333, 0.3701], ["C", 0.6667, 0.6667, 0.3701], ["C", 0.8333, 0.0, 0.3701], ["C", 0.6667, 0.1667, 0.3701], ["C", 0.8333, 0.5, 0.3701], ["C", 0.0, 0.8333, 0.3701], ["C", 0.0, 0.3333, 0.3701], ["H", 0.1667, 0.6667, 0.3464], ["H", 0.3333, 0.0, 0.3464], ["H", 0.1667, 0.1667, 0.3464], ["H", 0.3333, 0.5, 0.3464], ["H", 0.5, 0.8333, 0.3464], ["H", 0.5, 0.3333, 0.3464], ["H", 0.6667, 0.6667, 0.3464], ["H", 0.8333, 0.0, 0.3464], ["H", 0.6667, 0.1667, 0.3464], ["H", 0.8333, 0.5, 0.3464], ["H", 0.0, 0.8333, 0.3464], ["H", 0.0, 0.3333, 0.3464], ["Si", 0.9988, 0.5009, 0.0074], ["Si", 0.1717, 0.8384, 0.9981], ["Si", 0.996, 0.9984, 0.9994], ["Si", 0.1654, 0.331, 0.9983], ["Si", 0.3293, 0.6607, 0.9979], ["Si", 0.3266, 0.1641, 0.9989], ["Si", 0.5017, 0.4971, 0.9989], ["Si", 0.6653, 0.8316, 0.999], ["Si", 0.5041, 0.0084, 0.0009], ["Si", 0.671, 0.3353, 0.0019], ["Si", 0.8358, 0.6707, 0.0009], ["Si", 0.8252, 0.1643, 0.9998], ["C", 0.1671, 0.6684, 0.0132], ["C", 0.3344, 0.0023, 0.0139], ["C", 0.1625, 0.1659, 0.0135], ["C", 0.3332, 0.4977, 0.0128], ["C", 0.4969, 0.8332, 0.0116], ["C", 0.4989, 0.3303, 0.0131], ["C", 0.6656, 0.6656, 0.0139], ["C", 0.8309, 0.0001, 0.0134], ["C", 0.6671, 0.1688, 0.0163], ["C", 0.8341, 0.5038, 0.0154], ["C", 0.0038, 0.8362, 0.0136], ["C", 0.9982, 0.3322, 0.0129], ["Si", 0.1672, 0.6677, 0.0561], ["Si", 0.3334, 0.0009, 0.0555], ["Si", 0.1661, 0.1665, 0.0553], ["Si", 0.3339, 0.4993, 0.0549], ["Si", 0.4995, 0.8328, 0.0548], ["Si", 0.499, 0.3319, 0.0553], ["Si", 0.6661, 0.6666, 0.0555], ["Si", 0.8326, 0.9996, 0.0553], ["Si", 0.6661, 0.1663, 0.0567], ["Si", 0.8331, 0.5008, 0.0571], ["Si", 0.0013, 0.8347, 0.0554], ["Si", 0.9997, 0.3324, 0.0561], ["C", 0.1667, 0.5, 0.0696], ["C", 0.3333, 0.8333, 0.0696], ["C", 0.1667, 1.0, 0.0696], ["C", 0.3333, 0.3333, 0.0696], ["C", 0.5, 0.6667, 0.0696], ["C", 0.5, 0.1667, 0.0696], ["C", 0.6667, 0.5, 0.0696], ["C", 0.8333, 0.8333, 0.0696], ["C", 0.6667, 1.0, 0.0696], ["C", 0.8333, 0.3333, 0.0696], ["C", 0.0, 0.6667, 0.0696], ["C", 0.0, 0.1667, 0.0696], ["Si", 0.1667, 0.5, 0.1116], ["Si", 0.3333, 0.8333, 0.1116], ["Si", 0.1667, 1.0, 0.1116], ["Si", 0.3333, 0.3333, 0.1116], ["Si", 0.5, 0.6667, 0.1116], ["Si", 0.5, 0.1667, 0.1116], ["Si", 0.6667, 0.5, 0.1116], ["Si", 0.8333, 0.8333, 0.1116], ["Si", 0.6667, 1.0, 0.1116], ["Si", 0.8333, 0.3333, 0.1116], ["Si", 0.0, 0.6667, 0.1116], ["Si", 0.0, 0.1667, 0.1116], ["C", 0.1667, 0.6667, 0.1256], ["C", 0.3333, 0.0, 0.1256], ["C", 0.1667, 0.1667, 0.1256], ["C", 0.3333, 0.5, 0.1256], ["C", 0.5, 0.8333, 0.1256], ["C", 0.5, 0.3333, 0.1256], ["C", 0.6667, 0.6667, 0.1256], ["C", 0.8333, 0.0, 0.1256], ["C", 0.6667, 0.1667, 0.1256], ["C", 0.8333, 0.5, 0.1256], ["C", 0.0, 0.8333, 0.1256], ["C", 0.0, 0.3333, 0.1256], ["Si", 0.1667, 0.6667, 0.1674], ["Si", 0.3333, 0.0, 0.1674], ["Si", 0.1667, 0.1667, 0.1674], ["Si", 0.3333, 0.5, 0.1674], ["Si", 0.5, 0.8333, 0.1674], ["Si", 0.5, 0.3333, 0.1674], ["Si", 0.6667, 0.6667, 0.1674], ["Si", 0.8333, 0.0, 0.1674], ["Si", 0.6667, 0.1667, 0.1674], ["Si", 0.8333, 0.5, 0.1674], ["Si", 0.0, 0.8333, 0.1674], ["Si", 0.0, 0.3333, 0.1674], ["C", 1.0, 0.5, 0.1812], ["C", 0.1667, 0.8333, 0.1812], ["C", 0.0, 0.0, 0.1812], ["C", 0.1667, 0.3333, 0.1812], ["C", 0.3333, 0.6667, 0.1812], ["C", 0.3333, 0.1667, 0.1812], ["C", 0.5, 0.5, 0.1812], ["C", 0.6667, 0.8333, 0.1812], ["C", 0.5, 1.0, 0.1812], ["C", 0.6667, 0.3333, 0.1812], ["C", 0.8333, 0.6667, 0.1812], ["C", 0.8333, 0.1667, 0.1812], ["Si", 1.0, 0.5, 0.2232], ["Si", 0.1667, 0.8333, 0.2232], ["Si", 0.0, 0.0, 0.2232], ["Si", 0.1667, 0.3333, 0.2232], ["Si", 0.3333, 0.6667, 0.2232], ["Si", 0.3333, 0.1667, 0.2232], ["Si", 0.5, 0.5, 0.2232], ["Si", 0.6667, 0.8333, 0.2232], ["Si", 0.5, 1.0, 0.2232], ["Si", 0.6667, 0.3333, 0.2232], ["Si", 0.8333, 0.6667, 0.2232], ["Si", 0.8333, 0.1667, 0.2232], ["C", 0.1667, 0.6667, 0.2371], ["C", 0.3333, 0.0, 0.2371], ["C", 0.1667, 0.1667, 0.2371], ["C", 0.3333, 0.5, 0.2371], ["C", 0.5, 0.8333, 0.2371], ["C", 0.5, 0.3333, 0.2371], ["C", 0.6667, 0.6667, 0.2371], ["C", 0.8333, 0.0, 0.2371], ["C", 0.6667, 0.1667, 0.2371], ["C", 0.8333, 0.5, 0.2371], ["C", 0.0, 0.8333, 0.2371], ["C", 0.0, 0.3333, 0.2371], ["H", 0.1667, 0.6667, 0.2609], ["H", 0.3333, 0.0, 0.2609], ["H", 0.1667, 0.1667, 0.2609], ["H", 0.3333, 0.5, 0.2609], ["H", 0.5, 0.8333, 0.2609], ["H", 0.5, 0.3333, 0.2609], ["H", 0.6667, 0.6667, 0.2609], ["H", 0.8333, 0.0, 0.2609], ["H", 0.6667, 0.1667, 0.2609], ["H", 0.8333, 0.5, 0.2609], ["H", 0.0, 0.8333, 0.2609], ["H", 0.0, 0.3333, 0.2609], ["Zr", 0.3607, 0.0335, 0.8355], ["Zr", 0.1081, 0.1385, 0.8065], ["O", 0.1262, 0.9495, 0.6903], ["O", 0.0389, 0.3996, 0.9122], ["O", 0.6714, 0.8244, 0.9632], ["O", 0.8815, 0.5491, 0.8162], ["O", 0.1217, 0.3439, 0.7977], ["O", 0.3224, 0.6672, 0.6421], ["O", 0.9832, 0.988, 0.9628], ["O", 0.3978, 0.5577, 0.6915], ["O", 0.9559, 0.1318, 0.902], ["Si", 0.9049, 0.2536, 0.9001], ["O", 0.4649, 0.7433, 0.85], ["Zr", 0.0634, 0.618, 0.7285], ["O", 0.9967, 0.611, 0.8766], ["O", 0.4639, 0.2926, 0.7457], ["Zr", 0.8823, 0.9348, 0.8723], ["O", 0.1744, 0.9742, 0.8061], ["O", 0.4425, 0.0522, 0.7933], ["O", 0.2011, 0.1412, 0.7612], ["O", 0.154, 0.3196, 0.9621], ["O", 0.9116, 0.0546, 0.7894], ["Zr", 0.7919, 0.5575, 0.8736], ["O", 0.7314, 0.7966, 0.8065], ["O", 0.7196, 0.2984, 0.7033], ["O", 0.1418, 0.5449, 0.7648], ["O", 0.2441, 0.2531, 0.7072], ["Si", 0.3082, 0.2815, 0.7403], ["O", 0.9076, 0.0169, 0.6849], ["O", 0.7221, 0.5839, 0.9125], ["Si", 0.7745, 0.0182, 0.6665], ["O", 0.3011, 0.6339, 0.9626], ["O", 0.5701, 0.1155, 0.8484], ["O", 0.3495, 0.4577, 0.8483], ["O", 0.7058, 0.8547, 0.8993], ["O", 0.168, 0.3311, 0.6463], ["O", 0.6143, 0.9388, 0.7856], ["O", 0.2537, 0.6551, 0.8955], ["O", 0.4565, 0.9314, 0.91], ["Zr", 0.214, 0.5297, 0.6737], ["Si", 0.4521, 0.3854, 0.845], ["O", 0.8474, 0.6535, 0.6438], ["O", 0.366, 0.5986, 0.7991], ["Zr", 0.8493, 0.4541, 0.6712], ["O", 0.1545, 0.8226, 0.6413], ["Si", 0.7521, 0.9535, 0.8032], ["O", 0.9005, 0.6229, 0.7013], ["O", 0.6875, 0.8789, 0.6439], ["O", 0.0231, 0.4518, 0.6984], ["O", 0.4547, 0.5964, 0.9132], ["Si", 0.6123, 0.124, 0.7088], ["Zr", 0.1243, 0.1238, 0.9292], ["O", 0.7493, 0.0119, 0.8377], ["Zr", 0.1468, 0.1363, 0.6715], ["Zr", 0.5031, 0.403, 0.9225], ["O", 0.5328, 0.2249, 0.9278], ["Si", 0.5181, 0.9928, 0.7688], ["O", 0.9673, 0.8991, 0.9079], ["O", 0.5725, 0.467, 0.8195], ["O", 0.445, 0.0674, 0.7016], ["O", 0.707, 0.59, 0.76], ["Zr", 0.7482, 0.6251, 0.8017], ["O", 0.343, 0.2174, 0.8354], ["O", 0.0142, 0.4993, 0.6426], ["Si", 0.6722, 0.2017, 0.9469], ["O", 0.6245, 0.1137, 0.7449], ["O", 0.9982, 0.9718, 0.6406], ["O", 0.2876, 0.3271, 0.915], ["O", 0.8391, 0.1597, 0.6443], ["O", 0.5058, 0.4822, 0.963], ["O", 0.3054, 0.1454, 0.6451], ["O", 0.2995, 0.1485, 0.9628], ["O", 0.4665, 0.9814, 0.6436], ["O", 0.5493, 0.4017, 0.8742], ["Si", 0.3433, 0.5968, 0.8347], ["O", 0.3112, 0.4257, 0.7531], ["O", 0.5885, 0.4591, 0.6962], ["O", 0.201, 0.8516, 0.9627], ["O", 0.5266, 0.0522, 0.9648], ["O", 0.6721, 0.0321, 0.6912], ["Zr", 0.4918, 0.7815, 0.894], ["O", 0.7091, 0.347, 0.9667], ["Zr", 0.6666, 0.4295, 0.7333], ["Zr", 0.9049, 0.8067, 0.6764], ["O", 0.7531, 0.218, 0.9153], ["O", 0.181, 0.5793, 0.8402], ["O", 0.2452, 0.8434, 0.8564], ["O", 0.7971, 0.1649, 0.9647], ["O", 0.2266, 0.7204, 0.6966], ["Zr", 0.243, 0.4935, 0.9283], ["O", 0.5169, 0.5222, 0.645], ["O", 0.6904, 0.3415, 0.6432], ["O", 0.8695, 0.4554, 0.7552], ["O", 0.8424, 0.6741, 0.9654], ["O", 0.0705, 0.7835, 0.7522], ["Zr", 0.9435, 0.4322, 0.7935], ["O", 0.8588, 0.2627, 0.8652], ["O", 0.3675, 0.8786, 0.7531], ["O", 0.7908, 0.2447, 0.8096], ["O", 0.8173, 0.7277, 0.8545], ["Si", 0.241, 0.4799, 0.7777], ["Zr", 0.3499, 0.0034, 0.9333], ["Zr", 0.3026, 0.9141, 0.6733], ["O", 0.6968, 0.7237, 0.6866], ["Si", 0.7364, 0.1617, 0.8411], ["O", 0.2402, 0.0585, 0.9069], ["Zr", 0.2353, 0.9616, 0.765], ["Si", 0.5485, 0.5705, 0.6798], ["O", 0.0379, 0.0756, 0.8457], ["Zr", 0.7983, 0.7866, 0.9364], ["Si", 0.1652, 0.6747, 0.8681]]}, "definitions": "The barrier for holes is the channel's valence edge less the insulator's, and that for electrons is the insulator's conduction edge less the channel's. By our own rule, the glass's valence edge passes over one filled level for every 20 anions, which in oxides usually puts it 0.2 to 0.7 eV under the highest, and with nitrogen can put it further. Its conduction edge passes over up to as many empty levels that are spread over fewer than ten atoms.", "run_times": ["r²SCAN and HSE06 on the channel's crystal (8 atoms): 8 s on 16 vCPUs (Intel Xeon).", "melt, quench and vibrations of the glass with PET-MAD, 6 runs (105 atoms): 1,181 to 1,304 s each on 4 vCPUs (Intel Xeon).", "r²SCAN relaxation of the glass in the DFT code, 6 runs (105 atoms): 92 to 478 s each on 16 vCPUs (AMD EPYC, Intel Xeon).", "levels of the glass in the DFT code, once with HSE06 and twice with dielectric-dependent PBE0, 6 runs (105 atoms): 206 to 408 s each on 16 vCPUs (AMD EPYC, Intel Xeon).", "melt and quench of the insulator on the channel with PET-MAD, 10 runs (279 atoms): 1,068 to 6,969 s each on 16 vCPUs (AMD EPYC).", "r²SCAN relaxation of the stack in the DFT code, 10 runs (375 atoms): 215 to 533 s each on 16 vCPUs (AMD EPYC, Intel Xeon)."]}